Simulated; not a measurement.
{"formula": "CsInCl2F2", "space_group": "P4/mmm", "property": "band gap", "method": {"name": "HSE06, without phonons or spin–orbit coupling, but for the values that name the coupling", "program": "dft"}, "values": {"band_gap_eV": 5.08, "gap_type": "direct", "valence_top_at": "Γ", "conduction_bottom_at": "Γ", "least_direct_gap_eV": 5.08, "band_gap_with_spin_orbit_eV": 5.02}, "structure": {"cell": {"a": 4.215, "c": 8.452}, "sites": [["Cs", "1a", 0, 0, 0], ["In", "1d", 0.5, 0.5, 0.5], ["Cl", "2h", 0.5, 0.5, 0.2092], ["F", "2e", 0, 0.5, 0.5]], "relaxed_in": "r²SCAN+rVV10", "starting_structure": "a calculated one, made by putting other elements into a structure from the Materials Project or the Crystallography Open Database and relaxing it with the learned potential PET-OMat"}, "ground_state": {"method": "r²SCAN+rVV10", "program": "dft", "energy_above_hull_meV_per_atom": 29, "band_gap_eV": 4.2, "magnetic_order": "none"}, "notes_on_the_results": {"notes": ["The valence bands are as high at A, to within 0.01 eV.", "The gap with spin–orbit coupling is HSE06's, less the 0.06 eV that the coupling takes from the gap in r²SCAN on this structure."], "on_the_method": {"known_error": "In our tests on ten ionic halides to which it gave 4 to 6 eV, HSE06 was 1.1 to 2.6 eV narrower than the measured band gap."}}, "run_times": {"this_property": ["HSE06 single point with band energies (6 atoms, 75 k-points, bands at 6 k-points): 6 s on 16 vCPUs (Intel Xeon).", "r²SCAN single point, 2 runs (6 atoms): 3 s (64 k-points) and 6 s (294 k-points) on 4 vCPUs.", "r²SCAN single point with band energies, 2 runs (6 atoms, 64 k-points): 4 s (bands at 10 k-points) and 5 s (bands at 63 k-points) on 4 vCPUs.", "r²SCAN+SOC single point with band energies (6 atoms, 64 k-points, with a search for the band edges over many further k-points): 4 s on 16 vCPUs (AMD EPYC).", "Together these used 3.9 vCPU-minutes.", "Of these, the runs added for a study of the band edges with spin–orbit coupling (methods run: r²SCAN, r²SCAN+SOC) used 2.3 vCPU-minutes.", "A calculation may also rest on runs that weren't added for it."]}}